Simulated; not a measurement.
{"formula": "Y4Pd2Zn", "space_group": "R-3m", "property": "relaxed structure and formation energy", "method": {"name": "r²SCAN", "program": "dft", "known_error": "On alloys and other crystals with few anions or none in our tests, it missed measured formation enthalpies by 0.05 eV per atom and volumes by 1.5% on average. Its competing phases and elements may have used any of our builds. Put on one zero, their energies agreed within 0.13 meV per atom in nine of ten, but about one magnetic run in fifty ended in another state."}, "notes": ["A learned potential took the relaxation's first steps, and DFT finished it. No distortion of lower symmetry was looked for, except any that an order of spins or orbitals brings, so the crystal may be unstable against one.", "The hull is built from a list of measured and predicted phases of these elements, in the same method. Most of those were relaxed by a learned potential and then loosely by DFT, which in a few left the potential's cell as it was.", "In our tests the cohesive energies of 22 transition metals missed by 0.4 eV per atom on average, and a compound carries its elements' errors in proportion.", "The states at the Fermi level are averaged over about 0.1 eV.", "A label such as Y1 counts that element's sites, in the structure's order.", "The formation energy is relative to hcp Y (ferromagnetic in r²SCAN, unlike the real metal; the moments lower that metal by about 40 meV per Y atom), fcc Pd (ferromagnetic in r²SCAN, unlike the real metal; the moments lower that metal by about 10 meV per Pd atom) and hcp Zn.", "Our list of phases has no other structure of this formula, so none was compared."], "values": {"formation_energy_eV_per_atom": -0.57, "energy_above_hull_meV_per_atom": 73, "cohesive_energy_eV_per_atom": 4.31, "band_gap_eV": 0.0, "states_at_fermi_level_per_eV_per_atom": 0.61, "unenhanced_sommerfeld_coefficient_mJ_per_K2_per_mol_of_atoms": 1.44, "density_g_per_cm3": 6.19, "volume_Å3_per_atom": 24.29, "magnetic_order": "none", "dimensions_of_bonding": 3, "is_polar": false, "nearest_neighbours_Å": {"Y–Pd": 2.98, "Y–Zn": 3.05}, "neighbours": {"Y1": "4 Pd (1 at 2.98 and 3 at 3.04 Å), 1 Zn at 3.05 Å and 6 Y (3 at 3.45 and 3 at 3.48 Å)", "Y2": "4 Pd (3 at 3.00 and 1 at 3.06 Å), 3 Zn at 3.05 Å and 6 Y (3 at 3.48 and 3 at 3.56 Å)", "Pd": "8 Y at 2.98 to 3.06 Å and 3 Zn at 3.49 Å", "Zn": "8 Y at 3.05 Å and 6 Pd at 3.49 Å"}, "lowest_mixture_of_other_formulas": [{"formula": "YPd", "space_group": "Cmcm", "share_of_atoms": 0.571, "formation_energy_eV_per_atom": -0.921, "structure_is_from": "the Materials Project"}, {"formula": "Y2Zn", "space_group": "Pnma", "share_of_atoms": 0.429, "formation_energy_eV_per_atom": -0.273, "structure_is_from": "OQMD"}], "energy_above_that_mixture_meV_per_atom": 73}, "structure": {"cell": {"a": 4.944, "c": 24.101}, "sites": [["Y", "6c", 0, 0, 0.1266], ["Y", "6c", 0, 0, 0.3774], ["Pd", "6c", 0, 0, 0.2503], ["Zn", "3a", 0, 0, 0]], "relaxed_in": "r²SCAN", "before_relaxation": {"source": "a calculated one from the Alexandria database", "space_group": "R-3m", "cell": {"a": 4.967, "c": 24.242}, "sites": [["Y", "6c", 0, 0, 0.1266], ["Y", "6c", 0, 0, 0.3776], ["Pd", "6c", 0, 0, 0.2499], ["Zn", "3a", 0, 0, 0]]}}, "notes_on_the_results": {"notes": ["No lower state came from starting with parallel or opposed spins."]}, "run_times": {"relaxation_and_ground_state": ["The learned potential PET-MAD, first guess at the structure, which DFT may not use (7 atoms): 22 s on 4 vCPUs (Intel Xeon).", "r²SCAN single point, 11 runs: from 6 s (7 atoms, 196 k-points, light settings) to 38 s (14 atoms, 98 k-points, spin-polarised, light settings) on 4 vCPUs (Intel Xeon), summing to 3.5 min.", "r²SCAN relaxation (7 atoms, 256 k-points, 5 steps): 26 s on 4 vCPUs (Intel Xeon).", "r²SCAN single point with band energies (7 atoms, 256 k-points, bands at 150 k-points): 20 s on 4 vCPUs (Intel Xeon).", "Together these used 19 vCPU-minutes."]}}